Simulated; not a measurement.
{"formula": "CuIn5Te8", "space_group": "P-42m", "property": "relaxed structure and formation energy", "method": {"name": "r²SCAN+rVV10", "program": "dft"}, "notes": ["A learned potential took the relaxation's first steps, and DFT finished it. No distortion of lower symmetry was looked for, except any that an order of spins or orbitals brings, so the crystal may be unstable against one.", "The values with spin–orbit coupling rest on a further run, with no atom moved. All the others leave it out.", "The hull is built from a list of measured and predicted phases of these elements, in the same method. Most of those were relaxed by a learned potential and then loosely by DFT, which in a few left the potential's cell as it was.", "In our tests the cohesive energies of 22 transition metals missed by 0.4 eV per atom on average, and a compound carries its elements' errors in proportion.", "A label such as In1 counts that element's sites, in the structure's order.", "The formation energy is relative to fcc Cu, fcc In and trigonal Te.", "r²SCAN+rVV10 puts Cu's and Ag's filled d levels too high, so such a compound's gap is typically 0.6 to 1.1 eV too narrow, and can close.", "With spin–orbit coupling a gap in r²SCAN+rVV10 is usually too narrow, so it needn't be nearer the real one than the gap without."], "caution": "Some of these results are doubtful; see the notes after them.", "values": {"formation_energy_eV_per_atom": -0.396, "energy_above_hull_meV_per_atom": 7, "cohesive_energy_eV_per_atom": 3.07, "band_gap_eV": 0.67, "gap_is_direct": true, "least_direct_gap_eV": 0.67, "density_g_per_cm3": 5.76, "volume_Å3_per_atom": 34.14, "magnetic_order": "none", "formation_energy_with_spin_orbit_eV_per_atom": -0.391, "band_gap_with_spin_orbit_eV": 0.5, "least_direct_gap_with_spin_orbit_eV": 0.5, "dimensions_of_bonding": 3, "is_polar": false, "nearest_neighbours_Å": {"Cu–Te": 2.59, "In–Te": 2.77}, "neighbours": {"Cu": "4 Te at 2.59 Å [CuTe₄ tetrahedron, angles 104 to 122°]", "In1": "4 Te at 2.81 Å [InTe₄ tetrahedron, angles 105 to 119°]", "In2": "4 Te (2 at 2.77 and 2 at 2.86 Å) [InTe₄ tetrahedron, angles 101 to 115°]", "Te1": "3 In (1 at 2.81 and 2 at 2.86 Å)", "Te2": "1 Cu at 2.59 Å and 2 In at 2.77 Å"}, "lowest_mixture_of_other_formulas": [{"formula": "In2Te3", "space_group": "Cc", "share_of_atoms": 0.714, "formation_energy_eV_per_atom": -0.42, "structure_is_from": "our own calculations"}, {"formula": "CuInTe2", "space_group": "I-42d", "share_of_atoms": 0.286, "formation_energy_eV_per_atom": -0.333, "structure_is_from": "the Materials Project"}], "energy_above_that_mixture_meV_per_atom": -1}, "measured": ["Measured on CuIn5Te8 (alloy, I-42m): band gap 0.94 eV (UV-vis absorption)."], "structure": {"cell": {"a": 6.21, "c": 12.395}, "sites": [["Cu", "1a", 0, 0, 0], ["In", "1b", 0.5, 0.5, 0.5], ["In", "4m", 0, 0.5, 0.2382], ["Te", "4n", 0.2244, 0.2244, 0.3845], ["Te", "4n", 0.258, 0.258, 0.8984]], "relaxed_in": "r²SCAN+rVV10", "before_relaxation": {"source": "a guess, made by putting other elements into another crystal's structure, and relaxing or resizing it with learned potentials", "space_group": "P-42m", "cell": {"a": 6.238, "c": 12.577}, "sites": [["Cu", "1a", 0, 0, 0], ["In", "1b", 0.5, 0.5, 0.5], ["In", "4m", 0, 0.5, 0.2398], ["Te", "4n", 0.2262, 0.2262, 0.3837], ["Te", "4n", 0.2563, 0.2563, 0.8951]]}}, "notes_on_the_results": {"notes": ["With a gap as narrow as this crystal's, r²SCAN+rVV10 can put the wrong valley lowest, as it does in Ge.", "Through its 4 Te, Cu shares corners with 8 In. Through its 4 Te, In1 shares corners with 8 In (In–Te–In 105°). Through its 4 Te, In2 shares corners with 2 Cu and 6 In (In–Te–In 100 to 105°).", "The crystal lies 7 meV per atom above another structure of this formula, one from the Materials Project in space group C2. That structure has a formation energy of −0.403 eV per atom and 34.1 Å³ per atom, and is listed with 14 atoms in its primitive cell. On its own mesh of k-points, that structure's gap is 0.5 eV in r²SCAN+rVV10 (a full calculation, which looks between those k-points, may find it up to 1 eV narrower, or closed).", "The relaxed crystal is itself among the listed phases, one built by analogy with a form of AgIn₅Te₈.", "No moments survive from a start with parallel spins.", "The band gap is direct, at Γ."], "on_the_method": {"known_error": "On compounds with a large volume per atom in our tests, it missed measured formation enthalpies by 0.06 eV per atom and volumes by 1.7% on average. Its competing phases and elements may have used any of our builds. Put on one zero, their energies agreed within 0.13 meV per atom in nine of ten, but about one magnetic run in fifty ended in another state."}}, "run_times": {"relaxation_and_ground_state": ["The learned potential PET-MAD, first guess at the structure, which DFT may not use (14 atoms): 16 s on 4 vCPUs (AMD EPYC).", "r²SCAN+rVV10 single point, 4 runs (14 atoms): from 17 s (32 k-points) to 39 s (18 k-points, spin-polarised) on 4 vCPUs (AMD EPYC), summing to 1.8 min.", "r²SCAN+rVV10 relaxation (14 atoms, 75 k-points, 5 steps): 11 s on 16 vCPUs (AMD EPYC).", "r²SCAN+rVV10 single point with band energies, 2 runs (14 atoms, 72 k-points): 11 s (bands at 13 k-points) and 18 s (bands at 45 k-points) on 16 vCPUs (AMD EPYC).", "r²SCAN+rVV10+SOC single point with band energies, 2 runs (14 atoms, 32 k-points): 26 s (bands at 9 k-points) and 27 s (with a search for the band edges over many further k-points) on 16 vCPUs (AMD EPYC).", "Together these used 33 vCPU-minutes."]}}